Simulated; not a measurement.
{"formula": "Sc8Sn", "space_group": "I4/mmm", "property": "plasma frequency and Fermi velocity", "method": {"name": "r²SCAN", "program": "The DFT code and BoltzTraP2 26.3.1", "known_error": "In our tests on 28 metals, its plasma frequencies missed the measured ones by 13% in the median and were mostly too high, most of all in the magnets Fe and FeSn, at 1.7 and 2.6 times the measured."}, "notes": ["BoltzTraP2 interpolated the bands from 357 irreducible k-points. The sums over the Fermi surface are at 300 K, without spin–orbit coupling. The plasma frequency is Drude's, unscreened. All electrons are taken to have one mean free path λ, which isn't calculated. Correlations that make electrons heavier are left out.", "These are the figures of the magnetic order that is given, and can change much with that order.", "The remaining notes are on the crystal's structure and ground state.", "r²SCAN can give a metal moments that are too large, or that the real one lacks, and can choose the wrong order."], "caution": "The crystal's structure or ground state is in some doubt; see the notes after the results.", "values": {"plasma_frequency_eV": 1.74, "rms_fermi_velocity_1e5_m_per_s": 1.51, "resistivity_times_mean_free_path_1e-16_ohm_m2": 27.1, "lowest_plasma_frequency_eV": 1.72, "highest_plasma_frequency_eV": 1.78, "resistivity_times_mean_free_path_along_best_axis_1e-16_ohm_m2": 23.3, "resistivity_times_mean_free_path_along_worst_axis_1e-16_ohm_m2": 29.6}, "structure": {"cell": {"a": 9.857, "c": 4.488}, "sites": [["Sc", "8h", 0.3401, 0.3401, 0], ["Sc", "8i", 0.329, 0, 0], ["Sn", "2a", 0, 0, 0]], "relaxed_in": "r²SCAN", "starting_structure": "a calculated one from the Alexandria database"}, "ground_state": {"method": "r²SCAN", "program": "dft", "energy_above_hull_meV_per_atom": 66, "magnetic_order": "antiferromagnetic", "kind_of_order_is_decided_in_this_method": false}, "notes_on_the_results": {"notes": ["The plasma frequency is 1.72 eV in the ab plane and 1.78 along c, with a root mean square of 1.74. On their own k-mesh, these sums have 1.24 states per eV and atom at the Fermi level.", "The resistivity times λ is 29.6 × 10⁻¹⁶ Ω m² in the ab plane and 23.3 along c, with a harmonic mean of 27.1.", "The remaining notes are on the crystal's structure and ground state.", "The magnetic order is undecided, since the lowest states are too close to rank with confidence."]}, "run_times": {"this_property": ["r²SCAN single point with band energies, 7 runs (18 atoms, 324 k-points, spin-polarised): from 44 s (bands at 33 k-points) to 1.9 min (bands at 320 k-points) on 16 vCPUs (AMD EPYC), summing to 10 min.", "BoltzTraP2, band interpolation and Boltzmann transport, 4 runs (18 atoms): from 4 s (28 bands, 33 irreducible k-points) to 7 s (30 bands, 357 irreducible k-points) on 4 vCPUs (AMD EPYC), summing to 21 s.", "Together these used 2.7 vCPU-hours."]}}